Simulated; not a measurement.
{"formula": "SnF4", "space_group": "Cmmm", "property": "Bader charges", "method": {"name": "r²SCAN+rVV10, with Bader's analysis of the density", "program": "our DFT code", "known_error": "In our tests on over 100 crystals, our DFT code's and VASP's mean charges of an element differed by 0.01 e in the median, and by about 0.3 e at most, in perchlorates, where our DFT code's match a calculation with all the electrons."}, "notes": ["A Bader charge is not an oxidation state: in a salt it's usually smaller, and in an alloy it also counts how the atoms share the space.", "Our own script averages the atoms' charges, and gives any maximum of the density on a bond between two like atoms of a non-metal or metalloid to those atoms.", "The values leave out spin–orbit coupling.", "The remaining notes are on the crystal's structure and ground state.", "The gap of a halide in r²SCAN+rVV10 is typically 25 to 35% too narrow, by our tests."], "structure": {"cell": {"a": 5.525, "b": 6.893, "c": 3.312}, "sites": [["Sn", "2a", 0, 0, 0], ["F", "4h", 0.2223, 0, 0.5], ["F", "4i", 0, 0.2752, 0]], "relaxed_in": "r²SCAN+rVV10", "starting_structure": "a calculated one from the Open Quantum Materials Database"}, "values": {"mean_charges_e": {"Sn": 2.82, "F": -0.7}, "mean_basin_volumes_Å3": {"Sn": 9.7, "F": 13.3}}, "ground_state": {"method": "r²SCAN+rVV10", "program": "our DFT code", "energy_above_hull_meV_per_atom": 70, "magnetic_order": "none"}, "notes_on_the_results": {"notes": ["The remaining notes are on the crystal's structure and ground state.", "The crystal lies 70 meV per atom above another structure of this formula, a measured one (COD 1528582) in space group I4/mmm."]}, "run_times": {"this_property": ["Our DFT code, r²SCAN+rVV10 single point with Bader charges (5 atoms, 588 k-points): 8 s on 4 vCPUs (AMD EPYC)."]}}